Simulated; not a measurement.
{"formula": "La2Pd3AuP4", "space_group": "P-4m2", "property": "optical response and colour of a metal", "method": {"name": "r²SCAN", "program": "dft", "known_error": "In our tests on 21 metals, its reflectance near 633 nm missed the measured one by 4 percentage points in the median, but by 19 to 28 in copper, TiN and AuAl₂, and in an earlier test by 38 in VN."}, "notes": ["The spectrum is that of independent particles, without local fields or spin–orbit coupling. The free electrons' damping isn't calculated, but taken as 0.1 eV. The transitions between bands are smeared by 0.1 eV, and their lifetimes, which would smooth peaks and dips, are left out.", "A reflectance is a flat surface's at normal incidence, and the colour is that of its mirror reflection in daylight. They and ε are means over polarisations. The film is free-standing and has that mean ε, and the sunlight is AM1.5G. The sphere is far smaller than the wavelength, and a value for a range is a mean over photon energy. The dip is the lowest clear local minimum from 390 to 750 nm, and its place is only rough.", "r²SCAN misplaces the f levels of La, so the transitions from or to them are unreliable.", "The lowest plasmon is taken as the first energy at which ε₁ rises through zero with an ε₂ under 2, or under 5 if that zero is sharp. The strongest peak of energy loss can lie far higher. Over 8 eV ε₁ often grazes zero, so the plasmon can be many eV wide, and another zero could have counted. Its energy hasn't been tested against measurement."], "values": {"unscreened_plasma_energy_of_free_electrons_eV": 3.46, "least_unscreened_plasma_energy_over_polarisations_eV": 2.54, "polarisation_of_plasmon_and_onset": "across c", "lowest_plasmon_eV": 15.84, "interband_onset_eV": null, "reflectance_percent": {"450 nm": 46, "550 nm": 46, "633 nm": 42, "650 nm": 42}, "permittivity_at_633_nm": {"ε1": 5.4, "ε2": 13}, "dip_in_reflectance": {"wavelength_nm": 650, "reflectance_percent": 42}, "interband_ε2": {"0.5 eV": 44, "0.75 eV": 38, "1 eV": 30, "1.25 eV": 21, "1.5 eV": 13, "2 eV": 13, "3 eV": 12, "5 eV": 7.6}, "colour_CIELAB": {"L*": 73, "a*": -2, "b*": -1, "C*": 2}, "sunlight_absorbed_by_an_opaque_piece_percent": 48, "daylight_through_a_10_nm_film_percent": 30, "width_of_hyperbolic_range_eV": 0.0, "absorption_of_a_small_sphere_in_water_um2_per_um3": {"400 to 700 nm": 15, "700 to 1350 nm": 8.0}, "mean_interband_ε2_from_800_to_2500_nm": 29}, "structure": {"cell": {"a": 4.38, "c": 9.618}, "sites": [["La", "2g", 0, 0.5, 0.2579], ["Pd", "1a", 0, 0, 0], ["Pd", "2g", 0, 0.5, 0.6093], ["Au", "1b", 0.5, 0.5, 0], ["P", "1c", 0.5, 0.5, 0.5], ["P", "1d", 0, 0, 0.5], ["P", "2g", 0, 0.5, 0.8612]], "relaxed_in": "r²SCAN", "starting_structure": "a calculated one from the Alexandria database"}, "ground_state": {"method": "r²SCAN", "program": "dft", "energy_above_hull_meV_per_atom": 56, "magnetic_order": "none"}, "notes_on_the_results": {"notes": ["The free electrons' plasma energy is 3.46 eV (3.8 across c and 2.5 along c). The plasmon is given for light polarised across c, where the crystal conducts best. That polarisation's ε₁ first rises through zero at 1.48 eV, but with an ε₂ of 13 that is too damped to count as a plasmon. The lowest zero that is sharp, or has little loss, is the plasmon at 15.84 eV.", "Up to 8 eV, the mean ε₂ of the transitions between bands has a local peak of 15 at 2.2 eV. For light polarised across c, the ε₂ of the transitions between bands is already over 1 at 0.3 eV, the lowest energy that is looked at, so no onset is given. A clear window, in which it stays under 1 just above the plasmon, is looked for only where the plasmon lies under 5 eV.", "At 633 nm, depending on the polarisation, it reflects 42% across c and 40% along c, a contrast of 2 points.", "The absorption of a small sphere of it in water has no strong, clear peak between 0.5 and 5 eV, but rises to 51 μm² per μm³ by 5 eV. The sphere's plasmon needs ε₁ near −3.5 and a small ε₂.", "From 6.10 eV to 7.88 eV, ε₁ is negative for one polarisation and positive for another, and that is the widest of several such stretches. But to count as hyperbolic it has to be larger in size than ε₂ in both, and no such range is 0.05 eV wide. Within that stretch it comes nearest at 6.96 eV, where ε is −0.75 + 6.3i across c and 0.89 + 6.9i along c."]}, "run_times": {"this_property": ["r²SCAN single point with independent-particle optics (10 atoms, 294 k-points, 147-point k-mesh for the optics, 152 bands, k·p interpolation between the k-points): 1.7 min on 4 vCPUs (AMD EPYC)."]}}